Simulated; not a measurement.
{"formula": "Ba5(O2)(PO4)3", "space_group": "P6_3/m", "property": "electric field gradients and quadrupole couplings", "method": {"name": "r²SCAN", "program": "dft", "known_error": "In our tests on 74 crystals, none a known magnet or with a U, 83 quadrupole couplings lay typically 10% from the measured ones, but small ones can be far off, and in four salts with nearly degenerate d orbitals Fe's Mössbauer splittings were mostly 1.6 to 3 times too large."}, "notes": ["The gradients are for atoms at rest. Vzz is the tensor's principal value of largest size. A coupling is the size of eQVzz/h, for the isotope's tabulated quadrupole moment Q (Stone, IAEA, INDC(NDS)-0833, 2021). A site's number counts its element's sites in the structure's order.", "The remaining notes are on the crystal's structure and ground state.", "Where the moments lie on non-metals, the gap in r²SCAN can be far narrower than a hybrid functional's.", "r²SCAN can choose the wrong magnetic order, or give one to a crystal that really has none."], "caution": "Some of these results are doubtful; see the notes after them.", "structure": {"cell": {"a": 10.199, "c": 7.75}, "sites": [["Ba", "4f", "1/3", "2/3", -0.0002], ["Ba", "6h", 0.0176, 0.2584, 0.25], ["P", "6h", 0.4038, 0.3697, 0.25], ["O", "4e", 0, 0, 0.085], ["O", "6h", 0.139, 0.66, 0.25], ["O", "6h", 0.5388, 0.1179, 0.25], ["O", "12i", 0.0827, 0.3503, 0.588]], "relaxed_in": "r²SCAN", "starting_structure": "a guess, made by putting other elements into another crystal's structure, and relaxing or resizing it with learned potentials"}, "values": {"sites": {"Ba1": {"Vzz_1e21_V_per_m2": -6.61, "asymmetry": 0.06, "isotope": "137Ba", "quadrupole_coupling_size_MHz": 37.7, "highest_NQR_line_MHz": 18.9}, "Ba2": {"Vzz_1e21_V_per_m2": 5.38, "asymmetry": 0.65, "isotope": "137Ba", "quadrupole_coupling_size_MHz": 30.7, "highest_NQR_line_MHz": 16.4}, "P": {"Vzz_1e21_V_per_m2": 0.44, "asymmetry": 0.01}, "O1": {"Vzz_1e21_V_per_m2": -25.3, "asymmetry": 0.8, "Vzz_axis": "at right angles to c", "isotope": "17O", "quadrupole_coupling_size_MHz": 15.7, "highest_NQR_line_MHz": 4.28}, "O2": {"Vzz_1e21_V_per_m2": 8.05, "asymmetry": 0.18, "Vzz_axis": "at right angles to c (towards a neighbouring P)", "isotope": "17O", "quadrupole_coupling_size_MHz": 4.98, "highest_NQR_line_MHz": 1.49}, "O3": {"Vzz_1e21_V_per_m2": 7.77, "asymmetry": 0.05, "Vzz_axis": "at right angles to c (towards a neighbouring P)", "isotope": "17O", "quadrupole_coupling_size_MHz": 4.81, "highest_NQR_line_MHz": 1.44}, "O4": {"Vzz_1e21_V_per_m2": 7.73, "asymmetry": 0.15, "Vzz_axis": "towards a neighbouring P", "isotope": "17O", "quadrupole_coupling_size_MHz": 4.79, "highest_NQR_line_MHz": 1.43}}}, "ground_state": {"method": "r²SCAN", "program": "dft", "energy_above_hull_meV_per_atom": 0, "magnetic_order": "antiferromagnetic"}, "notes_on_the_results": {"notes": ["By Löwdin's projections, O1's p orbital along the axis of Vzz holds 1.90 electrons, and the two across it 1.28 each on average; O2's p orbital along the axis of Vzz holds 1.55 electrons, and the two across it 1.76 each on average; O3's p orbital along the axis of Vzz holds 1.55 electrons, and the two across it 1.76 each on average. These counts move charge from anions to cations, so they compare only between sites with like neighbours, and to about 0.03 electron. In our tests such counts followed large changes of a gradient, but not always those of about 10%.", "The gradients are those of the magnetic state, whose order, uneven filling of the orbitals or slight distortion can give a site a gradient or an asymmetry that the structure's symmetry forbids. Where it makes a site's atoms differ, the largest is given. Vzz runs from −4.73 to +5.38 at Ba2 and from +0.32 to +0.44 at P. An NQR line leaves out the hyperfine field of that order, which would split it.", "Where the asymmetry is near 1, Vzz's sign and axis say little.", "The remaining notes are on the crystal's structure and ground state.", "A distortion to a lower symmetry strains the crystal by up to 0.3% and shifts atoms by up to 0.06 Å, which is averaged out in the structure that is given."]}, "run_times": {"this_property": ["r²SCAN single point with electric field gradients (88 atoms, 40 k-points, spin-polarised): 9.6 min on 16 vCPUs (AMD EPYC).", "r²SCAN single point (88 atoms, 40 k-points, spin-polarised): 14 min on 16 vCPUs (AMD EPYC).", "Together these used 6.2 vCPU-hours."]}}